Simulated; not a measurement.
{"formula": "K5PPo", "space_group": "P4/mmm", "property": "orbital make-up of the electronic states", "method": {"name": "r²SCAN+rVV10, with Löwdin's projections of the states", "program": "our DFT code", "known_error": "In our tests on 61 crystals, our DFT code and VASP agreed within 0.05 eV on a centre and 1 point on a share nine times in ten, but another choice of orbitals often changes a share by 10 to 60% of itself, and typically moves a centre by 0.1 eV, or by 0.3 for an early metal's d and 0.7 for a metal's p."}, "notes": ["Our DFT code projects the states on free atoms' orbitals, made orthogonal by Löwdin's method, and our own script averages over energy, so counts and shares are approximate.", "A shell's centre is the mean energy of the middle 80% of its filled states, over all its element's atoms, and its marks are the means around their 10% and 90% points. Its count includes its share of the bonds, so a formally empty shell has one too.", "Energies are from the valence-band top, and states are counted down to −17 eV. A shell may have gaps between its marks, so its centre is a mean and needn't be a level. Weight in a distant band can pull a mark far out, and the centre too.", "The shares of the highest filled and the lowest empty state are means over any states that are degenerate with them. Those within 0.3 eV can differ, since a flatter band nearby can outweigh that state.", "These states are calculated without spin–orbit coupling, which would split Po 6p.", "The remaining notes are on the crystal's structure and ground state.", "Nearly all the compounds of Po from which the hull is built are copies of like elements' compounds, so a missing competing phase is likelier than usual.", "Without spin–orbit coupling, the gap in r²SCAN+rVV10 of a compound of Pb, Bi or Po can be far wider than the real one, as it is in PbTe and Bi₂Te₃."], "caution": "Some of these results are doubtful; see the notes after them.", "structure": {"cell": {"a": 5.548, "c": 8.527}, "sites": [["K", "1a", 0, 0, 0], ["K", "4i", 0, 0.5, 0.3014], ["P", "1b", 0, 0, 0.5], ["Po", "1c", 0.5, 0.5, 0]], "relaxed_in": "r²SCAN+rVV10", "starting_structure": "a guess, made by putting other elements into another crystal's structure, with its cell estimated from like compounds, by learned potentials and a fit to DFT's volumes"}, "values": {"filled_shells": {"K 3p": {"electrons_per_atom": 6.0, "centre_eV": -14.9, "lower_mark_eV": -16.0, "upper_mark_eV": -14.6}, "P 3p": {"electrons_per_atom": 4.8, "centre_eV": -0.32, "lower_mark_eV": -0.6, "upper_mark_eV": -0.1}, "Po 6p": {"electrons_per_atom": 5.3, "centre_eV": -2.06, "lower_mark_eV": null, "upper_mark_eV": -1.7}}, "shares_within_0.3_eV_of_the_valence_band_top_percent": {"P 3p": 86, "Po 6p": 1, "the rest": 12}, "shares_within_0.3_eV_of_the_conduction_band_bottom_percent": {"P 3p": 7, "Po 6p": 2, "the rest": 90}, "shares_of_the_highest_filled_state_percent": {"P 3p": 93, "the rest": 7}, "shares_of_the_lowest_empty_state_percent": {"the rest": 100}}, "ground_state": {"method": "r²SCAN+rVV10", "program": "our DFT code", "energy_above_hull_meV_per_atom": 0, "magnetic_order": "none"}, "notes_on_the_results": {"notes": ["Part of Po 6p lies far down, among the s bands, which pull its lower mark down to −2.4 eV, so that isn't given as a value.", "The highest energy at which K 3p holds most of the states is −14.48 eV, and the next band begins 2.00 eV above that.", "The rest of the states lies in shells that aren't named, such as most elements' outer s, or in no orbital, as between the atoms. At the conduction-band bottom it is so large that the named shells are a poor description. Most metals' empty p shells aren't projected on, so their neighbours' counts and shares take in part of that weight."]}, "run_times": {"this_property": ["Our DFT code, r²SCAN+rVV10 single point with density of states (7 atoms, 144 k-points, 700-point k-mesh for the density of states): 19 s on 16 vCPUs (Intel Xeon)."]}}